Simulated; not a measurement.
{"subject": "A step of wet etching: the Si–Cl bond of SiH(SiH₃)₂–Cl, attacked in water by HF, with 3 further water molecules", "context": "The cluster is a free molecule that stands for one site of silicon after a halogen's etch, with no lattice to hold it. The etchant is met in dilute HF. Clusters and etchants are crossed systematically, so this needn't be a workable etch, and one step's rate isn't a film's etch rate.", "cluster_smiles": "[SiH3][SiH:1]([SiH3])[Cl:2]", "etchant_smiles": "[FH:3]", "numbered_atoms": "1 is the centre, 2 leaves it, and 3 or an atom like it attacks. Protons on N, O, S and halogens are free to move, so the names are of the starting forms.", "total_charge": 0, "method": {"search": "A learned potential (OrbMol-v2), with a correction for the solvent that we fitted to DFT, searched at random for the complexes, intermediates and saddles, with protons passing directly or by way of the other molecules. It kept only paths on which the named etchant breaks the named bond, though a water may bind the centre too, and which leave the cluster's other bonds whole. So an attack by another of the molecules, on another bond or on a capping group may be faster. Most of that search ran on a quicker network that we taught to copy the potential, which then refined the lowest. All structures are closed shells, so no path by way of radicals, or of the solid's own electrons and holes, was searched.", "structures_and_vibrations": "B3LYP-D4 in PySCF, in a C-PCM continuum of water with SMD's radii (but at least 2 Å for metals), then converged the lowest candidates, followed each saddle downhill to both its ends by relaxations in short steps, and gave the vibrations, by differences of its forces. Its basis is def2-SVP on H to F, and def2-TZVP on heavier atoms without the main groups' f functions, with diffuse functions on N, chalcogens and halogens. Every structure, vibration and energy here is from DFT or beyond. ", "energies": "Final energies are single points by PySCF, in the def2-TZVPD basis with density fitting, in SMD's continuum of water at 25 °C, with SMD18's radii for Br and I and at least 2 Å for each metal. Elements past Kr have def2's scalar-relativistic core potentials, and there is no other relativity, no spin–orbit coupling and no counterpoise correction. The second continuum is C-PCM, with 1.2 times the van der Waals radii (1.32 Å for H, and at least 2.4 Å for metals) and no surface tensions. The values in a vacuum are on the same structures. There most ions with two or more negative charges don't bind their last electrons, which only the basis holds in. CCSD(T) is a composite estimate of its basis limit in a vacuum, with ωB97M-V's solvation energy added: Hartree–Fock in quadruple zeta, MP2's correlation extrapolated from triple and quadruple zeta (both by PySCF), and Psi4's DLPNO-CCSD(T) less its local MP2 in triple zeta, with its normal cut-offs, but for a tight one on pairs and looser ones on triples. The bases are jun-cc-pV(n+d)Z for H, B to F and Al to Cl, cc-pwCVnZ for the d block, and aug-cc-pwCVnZ less its highest diffuse shell for the heavier p block, with core potentials from Cu on. The d block's outer cores and the heavier p block's d shells are correlated, and other cores are frozen. On 14 small reactions of ours, the local approximation was 0.014 eV (0.6% of their mean size) from canonical CCSD(T) on average, and at most 0.04 eV (3%), and bound every complex a little too weakly.", "charges_and_bond_orders": "Charges, Wiberg's bond orders (both in intrinsic atomic orbitals) and frontier levels are ωB97M-V's in SMD. Atoms are numbered by their lines in that point's own structure, and angles are in degrees.", "free_energies": "A free energy adds to each method's energy the zero-point and thermal terms of a rigid rotor and harmonic oscillator, with Grimme's free-rotor entropy for soft modes, at 1 mol/L. Each state is the lowest arrangement that was found for it, with no symmetry number or entropy of conformers, so values are for one bond. Changes of conformer and of hydrogen bonds, the moves of protons away from an intermediate's centre or within the reactants' and products' complexes, and a metal's uptake of water are all taken to be fast.", "barriers_and_rates": "The barrier is the largest rise in free energy along the path, from the separate reactants, their complex, or any intermediate that is reached before that rise's top. B3LYP-D4, with estimated thermal terms, judges which minima off the path are so reached. But where such a minimum seemed deep enough to raise the barrier, and its way in lay within about 30 kJ/mol of that top, ωB97M-V at 25 °C settles it for all methods. Every method's barrier is along the path that is lowest by ωB97M-V, which needn't be its own lowest. Rates are Eyring's, with no tunnelling or recrossing. The continuum is that of pure water at 25 °C at every temperature, which is a rough stand-in for a hot or concentrated bath, and its own entropy is counted in the energy. Bringing molecules together costs a gas's entropy here, so a barrier from the separate reactants probably grows too fast with temperature, by roughly 15 kJ/mol in 100 K, and these rates give no reliable activation energy."}, "known_errors": "These calculations missed their check against measurements, in every method. On 31 measured rates of molecules in water, ωB97M-V's barriers are 13 kJ/mol (17%) off on average, which is over a hundredfold in rate. It orders 49 of 53 clearly different pairs of molecules' rates rightly, but its differences are about as far off as the measured ones are large. Against 19 etch rates of Si, Ge and their compounds, each taken as one site's barrier, it's 27 kJ/mol (30%) off, and orders only 16 of 21 clear pairs rightly, so it doesn't predict selectivities. Its 22 activation energies are 30 kJ/mol (51%) too low on average. No molecule tested an oxidation, fluoride's attack on Si, or any bond of Si or Ge but Si–O, and nothing tested HfO₂, ZrO₂, a low-k film or any III–V compound but AlN. In our own tests, three new searches in place of the one, with an earlier and less thorough way of following them up, moved 102 barriers by 4 kJ/mol (6%) on average, 13 of them by over 10, and by at most 26. Converging and vibrating the structures again in a triple-zeta basis on every atom moved 21 smaller cases' barriers by 1.2 kJ/mol (1.4%) on average, and by at most 4. The forces leave out the grid's response. Adding it, on a finer grid, moved 34 structures' free energies by 0.3 kJ/mol on average (0.4% of a typical barrier), and by at most 3.", "separate_reactants": {"about": "The zero of every level is the cluster alone at 1 mol/L, and the etchant together with its waters at 1 mol/L, each in the continuum.", "cluster": {"centre": "Si2", "centre's_charge": 0.42, "centre's_neighbours": [{"atoms": "Si2–Cl4", "group": "Cl, which leaves", "length_ang": 2.118, "bond_order": 0.83, "charge": -0.38, "hydrogen_bonds_accepted": 0}, {"atoms": "Si2–Si1", "group": "SiH₃", "length_ang": 2.347, "bond_order": 0.98, "charge": 0.41, "angle_from_the_leaving_atom": 107}, {"atoms": "Si2–Si3", "group": "SiH₃", "length_ang": 2.347, "bond_order": 0.98, "charge": 0.41, "angle_from_the_leaving_atom": 107}, {"atoms": "Si2–H8", "group": "H", "length_ang": 1.485, "bond_order": 0.93, "charge": -0.12, "angle_from_the_leaving_atom": 106}], "highest_filled_eV": -9.65, "lowest_empty_eV": 0.705}, "etchant_with_its_waters": {"molecules": "HF + 3 H₂O", "highest_filled_eV": -11.694}}, "mechanism": "associative: the centre takes a new group, and the bond breaks afterwards", "lowest_path_found": [{"point": "the reactants' complex", "molecules": "Si₃H₇Cl + HF + 3 H₂O", "free_energy_at_25_C_kJ_per_mol": {"ωB97M-V": 26.6, "PBE0-D3(BJ)": 29.5, "r²SCAN-D4": 28.5, "LC-ωPBE-D3(BJ)": 28.1, "CCSD(T)": 31.9, "ωB97M-V in C-PCM": 28.3}, "energy_without_thermal_terms_by_ωB97M-V_kJ_per_mol": -22.7, "centre": "Si2", "centre's_charge": 0.42, "centre's_neighbours": [{"atoms": "Si2–Cl4", "group": "Cl, which leaves", "length_ang": 2.153, "bond_order": 0.77, "charge": -0.42, "hydrogen_bonds_accepted": 0}, {"atoms": "Si2–Si1", "group": "SiH₃", "length_ang": 2.348, "bond_order": 0.98, "charge": 0.4, "angle_from_the_leaving_atom": 104}, {"atoms": "Si2–Si3", "group": "SiH₃", "length_ang": 2.348, "bond_order": 0.97, "charge": 0.41, "angle_from_the_leaving_atom": 106}, {"atoms": "Si2–H12", "group": "H", "length_ang": 1.479, "bond_order": 0.93, "charge": -0.12, "angle_from_the_leaving_atom": 102}]}, {"point": "saddle 1", "what": "Between the two ends of its descents, Si2–F5 forms, H16 moves from F5 to O8 and H22 moves from O8 to O6.", "unstable_mode_per_cm": "195i", "that_mode_mostly_changes": ["F5–H16", "O8–H16", "Si2–F5"], "free_energy_at_25_C_kJ_per_mol": {"ωB97M-V": 32.6, "PBE0-D3(BJ)": 37.0, "r²SCAN-D4": 32.3, "LC-ωPBE-D3(BJ)": 34.4, "CCSD(T)": 44.2, "ωB97M-V in C-PCM": 36.8}, "energy_without_thermal_terms_by_ωB97M-V_kJ_per_mol": -15.6, "centre": "Si2", "centre's_charge": 0.44, "centre's_neighbours": [{"atoms": "Si2–Cl4", "group": "Cl, which leaves", "length_ang": 2.227, "bond_order": 0.66, "charge": -0.47, "hydrogen_bonds_accepted": 1}, {"atoms": "Si2–Si1", "group": "SiH₃", "length_ang": 2.34, "bond_order": 0.98, "charge": 0.42, "angle_from_the_leaving_atom": 97}, {"atoms": "Si2–Si3", "group": "SiH₃", "length_ang": 2.343, "bond_order": 0.98, "charge": 0.41, "angle_from_the_leaving_atom": 101}, {"atoms": "Si2–F5", "group": "F", "length_ang": 2.3, "bond_order": 0.15, "charge": -0.59, "hydrogen_bonds_accepted": 1, "angle_from_the_leaving_atom": 175}, {"atoms": "Si2–H12", "group": "H", "length_ang": 1.475, "bond_order": 0.93, "charge": -0.12, "angle_from_the_leaving_atom": 97}], "other_changing_bonds": [{"atoms": "F5–H16", "length_ang": 1.155, "bond_order": 0.39}, {"atoms": "O8–H16", "length_ang": 1.193, "bond_order": 0.43}]}, {"point": "intermediate 1", "what": "an adduct", "molecules": "Si₃H₇ClF⁻ + H₃O⁺ + 2 H₂O", "free_energy_at_25_C_kJ_per_mol": {"ωB97M-V": 2.6, "PBE0-D3(BJ)": 8.7, "r²SCAN-D4": 3.2, "LC-ωPBE-D3(BJ)": 8.4, "CCSD(T)": 16.0, "ωB97M-V in C-PCM": 12.4}, "energy_without_thermal_terms_by_ωB97M-V_kJ_per_mol": -56.2, "centre": "Si2", "centre's_charge": 0.64, "centre's_neighbours": [{"atoms": "Si2–Cl4", "group": "Cl, which leaves", "length_ang": 2.777, "bond_order": 0.23, "charge": -0.69, "hydrogen_bonds_accepted": 1}, {"atoms": "Si2–Si1", "group": "SiH₃", "length_ang": 2.342, "bond_order": 0.98, "charge": 0.37, "angle_from_the_leaving_atom": 79}, {"atoms": "Si2–Si3", "group": "SiH₃", "length_ang": 2.342, "bond_order": 0.98, "charge": 0.39, "angle_from_the_leaving_atom": 81}, {"atoms": "Si2–F5", "group": "F", "length_ang": 1.711, "bond_order": 0.48, "charge": -0.61, "hydrogen_bonds_accepted": 1, "angle_from_the_leaving_atom": 175}, {"atoms": "Si2–H12", "group": "H", "length_ang": 1.476, "bond_order": 0.93, "charge": -0.14, "angle_from_the_leaving_atom": 78}]}, {"point": "saddle 2", "what": "Between the two ends of its descents, Si2–Cl4 goes from 2.78 to 2.86 Å and H20 moves from O7 to O6.", "unstable_mode_per_cm": "203i", "that_mode_mostly_changes": ["O7–H20", "O6–H20"], "free_energy_at_25_C_kJ_per_mol": {"ωB97M-V": -0.3, "PBE0-D3(BJ)": 4.8, "r²SCAN-D4": -1.5, "LC-ωPBE-D3(BJ)": 4.5, "CCSD(T)": 12.4, "ωB97M-V in C-PCM": 7.4}, "energy_without_thermal_terms_by_ωB97M-V_kJ_per_mol": -52.7, "note": "By ωB97M-V, with the thermal terms, it lies under a neighbouring minimum, and so is no barrier from that side.", "centre": "Si2", "centre's_charge": 0.65, "centre's_neighbours": [{"atoms": "Si2–Cl4", "group": "Cl, which leaves", "length_ang": 2.853, "bond_order": 0.2, "charge": -0.68, "hydrogen_bonds_accepted": 1}, {"atoms": "Si2–Si1", "group": "SiH₃", "length_ang": 2.344, "bond_order": 0.98, "charge": 0.37, "angle_from_the_leaving_atom": 78}, {"atoms": "Si2–Si3", "group": "SiH₃", "length_ang": 2.344, "bond_order": 0.98, "charge": 0.39, "angle_from_the_leaving_atom": 80}, {"atoms": "Si2–F5", "group": "F", "length_ang": 1.698, "bond_order": 0.5, "charge": -0.61, "hydrogen_bonds_accepted": 1, "angle_from_the_leaving_atom": 175}, {"atoms": "Si2–H12", "group": "H", "length_ang": 1.477, "bond_order": 0.93, "charge": -0.14, "angle_from_the_leaving_atom": 77}], "other_changing_bonds": [{"atoms": "O6–H20", "length_ang": 1.15, "bond_order": 0.47}, {"atoms": "O7–H20", "length_ang": 1.276, "bond_order": 0.36}]}, {"point": "the products' complex", "molecules": "Si₃H₇F + Cl⁻ + H₃O⁺ + 2 H₂O", "free_energy_at_25_C_kJ_per_mol": {"ωB97M-V": -7.5, "PBE0-D3(BJ)": -3.1, "r²SCAN-D4": -9.1, "LC-ωPBE-D3(BJ)": -2.7, "CCSD(T)": 4.6, "ωB97M-V in C-PCM": 2.6}, "energy_without_thermal_terms_by_ωB97M-V_kJ_per_mol": -64.7, "centre": "Si2", "centre's_charge": 0.69, "centre's_neighbours": [{"atoms": "Si2–Cl4", "group": "Cl, which leaves", "length_ang": 3.036, "bond_order": 0.14, "charge": -0.68, "hydrogen_bonds_accepted": 2}, {"atoms": "Si2–Si1", "group": "SiH₃", "length_ang": 2.349, "bond_order": 0.97, "charge": 0.37}, {"atoms": "Si2–Si3", "group": "SiH₃", "length_ang": 2.349, "bond_order": 0.97, "charge": 0.37}, {"atoms": "Si2–F5", "group": "F", "length_ang": 1.671, "bond_order": 0.54, "charge": -0.62, "hydrogen_bonds_accepted": 0}, {"atoms": "Si2–H12", "group": "H", "length_ang": 1.48, "bond_order": 0.92, "charge": -0.15}]}], "barrier": {"at_25_C_kJ_per_mol": {"ωB97M-V": 32.6, "PBE0-D3(BJ)": 37.0, "r²SCAN-D4": 32.3, "LC-ωPBE-D3(BJ)": 34.4, "CCSD(T)": 44.2, "ωB97M-V in C-PCM": 36.8}, "range_over_the_methods_kJ_per_mol": 11.9, "that_range_as_percent_of_ωB97M-V's_barrier": 36, "by_ωB97M-V_it_runs": "from the separate reactants to saddle 1", "its_parts_by_ωB97M-V_kJ_per_mol": {"energy_in_a_vacuum": 0.6, "the_continuum": -16.2, "zero_point_energy": -0.3, "thermal_enthalpy": 2.0, "minus_T_times_entropy": 46.6}, "the_same_rise_by_the_structures'_B3LYP-D4_kJ_per_mol": 40.5}, "rates": [{"celsius": 25, "barrier_by_ωB97M-V_kJ_per_mol": 32.6, "log10_of_the_rate_per_second_with_1_mol_per_L_of_etchant": {"ωB97M-V": 7.1, "PBE0-D3(BJ)": 6.3, "r²SCAN-D4": 7.1, "LC-ωPBE-D3(BJ)": 6.8, "CCSD(T)": 5.1, "ωB97M-V in C-PCM": 6.3}, "log10_of_the_dilute_rate_constant_from_the_separate_reactants_by_ωB97M-V_L_per_mol_s": 7.1}, {"celsius": 80, "barrier_by_ωB97M-V_kJ_per_mol": 41.9, "log10_of_the_rate_per_second_with_1_mol_per_L_of_etchant": {"ωB97M-V": 6.7, "PBE0-D3(BJ)": 6.0, "r²SCAN-D4": 6.7, "LC-ωPBE-D3(BJ)": 6.4, "CCSD(T)": 5.0, "ωB97M-V in C-PCM": 6.0}}], "net_reaction": {"about": "That bond's reaction with the neutral reagent, between separate molecules in the continuum with no explicit water, each at 1 mol/L but for water, which is pure. Against eight measured equilibria, ωB97M-V's net reactions are 28 kJ/mol (109%) too favourable for the four in which HF replaces a borate's OH, and 6 (47%) off on average for the rest. Against the NBS tables (Wagman et al., J. Phys. Chem. Ref. Data 11, Suppl. 2, 1982), ωB97M-V in SMD hydrates a lone HF 14 kJ/mol (43%) too weakly, and a water 4 kJ/mol (16%) too strongly, which by itself makes the side with HF too high.", "smiles": "F + [SiH3][SiH]([SiH3])Cl >> Cl + F[SiH]([SiH3])[SiH3]", "free_energy_at_25_C_kJ_per_mol": {"ωB97M-V": -15.4, "PBE0-D3(BJ)": -7.7, "r²SCAN-D4": -17.1, "LC-ωPBE-D3(BJ)": -12.8, "CCSD(T)": -13.3, "ωB97M-V in C-PCM": -18.8}, "energy_without_thermal_terms_by_ωB97M-V_kJ_per_mol": -9.7}, "starts_in_the_search": 10781, "series": ["Si–Cl, with H or SiH₃ on the centre, in which what changes is the number of SiH₃ groups on the centre", "SiH(SiH₃)₂–Cl with each etchant"], "structures_ang": {"the separate cluster": ["Si 1.080 1.039 1.339", "Si -0.654 0.572 -0.172", "Si -0.408 -1.462 -1.318", "Cl -2.437 0.428 0.962", "H 0.789 2.298 2.071", "H 1.196 -0.079 2.308", "H 2.358 1.181 0.593", "H -0.867 1.701 -1.113", "H -1.585 -1.696 -2.194", "H 0.826 -1.417 -2.145", "H -0.299 -2.565 -0.330"], "the reactants' complex": ["Si 1.943 -0.124 -1.959", "Si 1.686 -0.098 0.375", "Si 1.353 -2.195 1.377", "Cl 3.591 0.599 1.096", "F -2.477 -0.201 1.742", "O -1.603 1.728 -1.390", "O -2.697 2.094 1.026", "O -0.845 -0.748 -0.407", "H 1.547 1.190 -2.533", "H 3.370 -0.375 -2.289", "H 1.114 -1.189 -2.578", "H 0.770 0.952 0.870", "H 2.578 -2.619 2.107", "H 0.223 -2.137 2.339", "H 1.049 -3.211 0.337", "H -1.055 -1.560 -0.894", "H -1.286 0.819 -1.174", "H -2.576 0.786 1.478", "H -0.800 2.238 -1.575", "H -2.158 2.691 1.569", "H -2.273 2.088 0.120", "H -1.454 -0.729 0.362"], "saddle 1": ["Si 0.866 3.293 -0.540", "Si 0.285 1.026 -0.587", "Si -1.976 0.454 -0.359", "Cl 0.605 0.695 -2.766", "F 0.005 1.184 1.691", "O 0.377 -2.801 0.864", "O -0.266 -2.357 -1.773", "O 0.237 -0.937 2.669", "H 2.277 3.449 -0.983", "H 0.709 3.912 0.800", "H -0.005 4.015 -1.506", "H 1.299 0.062 -0.120", "H -2.706 1.609 0.226", "H -2.593 0.129 -1.671", "H -2.133 -0.713 0.546", "H 0.134 0.146 2.181", "H 1.260 -3.200 0.856", "H 0.183 -2.584 -0.082", "H 0.114 -1.610 -2.269", "H -0.039 -3.142 -2.295", "H 1.065 -0.982 3.177", "H 0.303 -1.646 1.940"], "intermediate 1": ["Si 0.564 -1.385 1.443", "Si 0.686 0.780 0.557", "Si 1.245 2.495 2.050", "Cl -1.701 0.903 1.970", "F 2.073 0.648 -0.437", "O -2.730 -0.363 -0.681", "O -1.118 -1.697 -2.052", "O 1.142 -0.729 -2.680", "H 1.736 -2.192 0.991", "H 0.604 -1.342 2.927", "H -0.659 -2.109 1.013", "H -0.273 1.148 -0.503", "H 0.351 3.671 1.884", "H 2.645 2.958 1.820", "H 1.157 2.017 3.454", "H 1.063 -0.127 -3.438", "H -3.084 0.375 -1.203", "H -2.404 0.044 0.163", "H -0.950 -2.531 -1.580", "H -1.745 -1.094 -1.448", "H -0.201 -1.255 -2.266", "H 1.597 -0.212 -1.984"], "saddle 2": ["Si 0.666 -1.408 1.406", "Si 0.765 0.759 0.518", "Si 1.173 2.486 2.049", "Cl -1.729 0.785 1.904", "F 2.171 0.692 -0.431", "O -2.760 -0.286 -0.700", "O -1.218 -1.650 -1.979", "O 1.208 -0.791 -2.672", "H 1.874 -2.178 0.987", "H 0.662 -1.363 2.891", "H -0.523 -2.164 0.940", "H -0.208 1.094 -0.542", "H 0.236 3.622 1.849", "H 2.560 3.010 1.881", "H 1.045 1.994 3.445", "H 1.157 -0.245 -3.472", "H -3.016 0.484 -1.238", "H -2.396 0.074 0.173", "H -1.070 -2.488 -1.510", "H -1.983 -0.903 -1.282", "H -0.311 -1.277 -2.189", "H 1.698 -0.246 -2.027"], "the products' complex": ["Si 2.599 -0.837 0.939", "Si 1.182 0.957 0.399", "Si -0.025 1.900 2.179", "Cl -0.722 -1.250 1.249", "F 2.213 2.175 -0.100", "O -2.750 0.320 -0.511", "O -0.289 -2.253 -1.663", "O -1.696 -0.430 -2.664", "H 2.352 -2.018 0.073", "H 4.018 -0.422 0.734", "H 2.453 -1.235 2.362", "H 0.369 0.727 -0.816", "H 0.461 3.291 2.419", "H -1.478 1.984 1.881", "H 0.174 1.136 3.436", "H -2.653 1.269 -0.329", "H -2.163 -0.133 0.148", "H -2.159 -0.043 -1.800", "H -0.347 -2.024 -0.700", "H 0.656 -2.197 -1.882", "H -1.137 0.274 -3.040", "H -1.058 -1.193 -2.315"]}, "run_times": ["search by a learned potential (OrbMol-v2) plus a model of solvation, 4 runs (11 to 22 atoms): 21 to 1,707 s each on 16 vCPUs (AMD EPYC, Intel Xeon).", "convergence of saddles, with the descents to their ends, by B3LYP-D4 in C-PCM water, in PySCF, 3 runs (22 atoms): 468 to 528 s each on 8 vCPUs (AMD EPYC, Intel Xeon).", "relaxation of the lowest candidates by B3LYP-D4 in C-PCM water, in PySCF, 4 runs (22 atoms): 78 to 332 s each on 8 vCPUs (AMD EPYC, Intel Xeon).", "vibrations by B3LYP-D4 in C-PCM water, in PySCF, 5 runs (22 atoms): 380 to 655 s each on 16 vCPUs (AMD EPYC, Intel Xeon).", "def2-TZVPD single points in PySCF, in four functionals in SMD water, and in ωB97M-V also in C-PCM and a vacuum, 12 runs (2 to 22 atoms): 9 to 612 s each on 4 vCPUs (AMD EPYC, Intel Xeon).", "relaxation of the lowest candidates by B3LYP-D4 in C-PCM water, in PySCF, 5 runs (2 to 11 atoms): 12 to 117 s each on 4 vCPUs (AMD EPYC, Intel Xeon).", "vibrations by B3LYP-D4 in C-PCM water, in PySCF, 5 runs (2 to 11 atoms): 7 to 206 s each on 4 vCPUs (AMD EPYC).", "search by a learned potential (OrbMol-v2) plus a model of solvation, 2 runs (2 atoms): 9 to 11 s each on 4 vCPUs (AMD EPYC)."]}